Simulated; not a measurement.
{"defect": "interstitial H", "place": "2.2 Å into the Ge from interface 2, the lower (001) face of Ge under Al₂O₃", "stack": "Al₂O₃ on Ge(001)", "series": ["interstitial H in a stack of Al₂O₃ on Ge(001), by its depth at interface 2, the lower (001) face of Ge under Al₂O₃"], "model": "The clean cell has 242 atoms and is 11.4 × 11.4 Å in the plane. It repeats 17 Å of Ge and 13 Å of amorphous Al₂O₃, with no vacuum. The cell is a periodic stack of 17 Å of Ge(001), at its own r²SCAN lattice in the plane, and 13 Å of amorphous Al₂O₃, of about 3.1 g/cm³. The channel's two faces have 25 Ge–O and 4 Ge–H bonds, and 2 Ge–Ge between their own atoms. The film has just enough oxygen to close every shell. The learned potentials NEP89 and PET-MAD melted the film and cooled it over about 140 ps, with restraints that kept the faces' chosen bonds, the layers and a small dipole, and kept it from crystallising. It was chosen from several such quenches for a clean gap and a weak field in the channel, in r²SCAN. r²SCAN made and undid 12 defects in it, to let it settle, and relaxed its atoms and its period. A real interface has many local structures, and this is only one model. ", "method": "Plane-wave PAW DFT in our DFT code, with waves that fade out about a cutoff of 510 eV and end at 561, the one k-point (¼, ¼, ¼) and 0.01 eV of Gaussian smearing. The meta-GGA r²SCAN and the screened hybrid HSE06 each relaxed all the atoms, at a fixed lattice. The learned potential PET-MAD, which knows no charge, relaxed 78 starts near this site and proposed 23 forms. Rough neutral single points, and then the relaxed states' orbitals, suggested which charges could be stable with the Fermi level between about -1.6 and 2.5 eV on HSE06's scale below. No charge past ±4 was tried, nor past ±2 in a cell that differs from the clean one only by an O atom or an added H. r²SCAN relaxed the likeliest forms, and some that were built by rule, with the charge +1, 0 or −1. In each charge that it held, it also relaxed any new form among the lowest two that another learned potential found from those forms and 32 or more distortions. That search had two rounds, whose starts and forms are counted together, repeats included. The second had more and other distortions, and handed up to twice as many forms to r²SCAN. HSE06 relaxed the lowest of them and further starts, with the charge +1, 0 or −1. Each charge's lowest state was then solved again, in every functional, with a free spin and a search for lower electronic states. A charge counts only if it stays at the defect. Its periodic images are removed by this study's own solution of Komsa and Pasquarello's model, with a Gaussian charge and a fitted dipole between layers of calculated permittivity, lined up at the far atoms. As a check, HSE06 relaxed each state again in a cell of twice the area, without that search. A layer's band edges are calculated apart, in the same functional on a k-mesh, and lined up by the potential at its inner atoms. They are the bulk material's, and lack a thin layer's confinement, though a monolayer's are those of the lone sheet. A crystal's have r²SCAN's shift from spin–orbit coupling, which nothing else has, and a glass's lie in the tails of its bands. No energy has vibrations or temperature.", "known_errors": "Against 10 measured levels of dangling bonds at Si and SiC under SiO₂, HSE06 was 0.58 eV off on average (28% of the gap). That failed our check, as it did no better between like cases than predicting no change. On Si its +1/0 levels were on average 0.31 eV too low (28%), and its 0/−1 levels 0.13 eV too high (12%). On SiC those of a C adatom over a second-layer C, which may not be the measured centre, were 2.01 eV too high (62%). Against 46 measured levels of main-group defects in bulk crystals, placed in the middle of such stacks' channels, HSE06 gave a value for 43, and was 0.13 eV off on average (7% of the gap). That missed our marks, but beat predicting no change between like cases. Against 24 measured levels of transition metals placed likewise, HSE06 was 0.18 eV off on average (13% of the gap). That passed our check. Against 9 measured levels in insulators, which are less surely assigned, HSE06 gave a value for 7, and was 0.54 eV off on average (8% of the insulator's calculated gap), mostly too low. That missed our marks, but beat predicting no change between like cases. Against 36 measured valence offsets at insulators, HSE06 was 0.73 eV off on average (36% of their size), mostly too low. That missed our marks, but beat predicting no change between like cases. HSE06's isotropic hyperfine couplings were a median of 22% from 9 measured ones. That missed our marks, but beat predicting no change between like cases. This stack's HSE06 barrier for holes from Ge into amorphous Al₂O₃, as a mean over its interfaces, is 0.90 eV (28%) under one laboratory's measurement. A 4×4 k-mesh moved r²SCAN's formation energies of seven defects by up to 0.03 eV (about 1%) in a stack on Si that is 12 Å wide, and a Si vacancy's by 0.18 eV (about 5%) in one of 11 Å. The search for forms had one round unless the method says two, and it can miss a lower one, above all in a glass. After one round, a harder search put some charge over 0.1 eV lower in r²SCAN in 18 of 70 random defects, by 0.55 eV on average (19% of those formation energies) and up to 1.3. After two, a third round did so in 8 of 50 others, by 0.47 eV on average (23% of those formation energies) and up to 1.0. A state with fewer than two unpaired electrons had our DFT code's light search for lower electronic states, and its standard one lowered none of 180 such states. In 139 defects, VASP's r²SCAN levels on the same structures differed by 0.02 eV on average (0.8% of the first layer's HSE06 gap).", "notes": ["In charge +1 the atoms ended in different forms in HSE06 and r²SCAN, so part of their difference is one of structure.", "In charge +1 it lies 0.4 Å into the amorphous Al₂O₃ from interface 2, the lower (001) face of Ge under Al₂O₃.", "At a level outside the gap of Ge, one of the two charges would in time give its carrier to those bands. It stays at the defect here, since this thin cell's gap is wider or its own atoms hold it."], "conventions": "Edges, levels and orbitals count from each functional's own valence edge of Ge, where that layer comes nearest to the defect. A formation energy has the Fermi level there, and exchanges atoms with H₂ molecules. Atoms keep their numbers in the clean stack. The near atoms' places count from the defect's centre, with z across the layers. Each is at its periodic image nearest that, so a bond may cross the cell's edge. An IAO charge is an atom's charge in our DFT code's intrinsic atomic orbitals. A distortion includes any shift of whole layers against each other, which so small a cell can exaggerate.", "band_edges_eV": {"HSE06": {"Ge": {"valence": 0.0, "conduction": 0.67}, "amorphous Al₂O₃": {"valence": -2.25, "conduction": 3.18}}, "HISS": {"Ge": {"valence": 0.0, "conduction": 0.93}, "amorphous Al₂O₃": {"valence": -2.69, "conduction": 3.81}}, "TASK": {"Ge": {"valence": 0.0, "conduction": 0.73}, "amorphous Al₂O₃": {"valence": -1.77, "conduction": 4.34}}, "r²SCAN": {"Ge": {"valence": 0.0, "conduction": 0.26}, "amorphous Al₂O₃": {"valence": -1.65, "conduction": 2.73}}, "G₀W₀ from HSE06, in the bulk crystal, on HSE06's scale, with no like correction to the defect's levels": {"known_error": "G₀W₀'s edges aren't shown to be better than the hybrids'.", "Ge": {"valence": -0.51, "conduction": 0.27}}}, "lowest held charges as the Fermi level rises through the gap of Ge": {"HSE06": ["+1"], "HISS": ["+1"], "TASK": ["+1"], "r²SCAN": ["+1"]}, "charge_transition_levels": [{"charges": "+1/0", "eV": {"HSE06": 1.68, "HISS": 1.93, "TASK": 1.44, "r²SCAN": 1.23}, "against Ge": {"over the conduction edge": ["HSE06", "HISS", "TASK", "r²SCAN"]}, "in_HSE06": {"both_charges_can_be_the_lowest": false, "mass_weighted_distortion_angstrom_root_u": 9.2, "that without the shift of the whole Ge against the rest": 8.1, "note": "The two charges differ in their bonds, so the distortion and any relaxation energy include that rebonding, which may have a barrier.", "from the edges of Ge, eV": {"over_valence": 1.68, "under_conduction": -1.01}, "from the edges of amorphous Al₂O₃, eV": {"over_valence": 3.93, "under_conduction": 1.5}, "at the fixed atoms of charge 0": {"vertical_level_eV": 0.21, "relaxation_energy_eV": 1.47}, "eV in a cell of twice the area": 1.6}}, {"charges": "+1/−1", "eV": {"HSE06": 0.97, "HISS": 1.22, "TASK": 0.89, "r²SCAN": 0.69}, "against Ge": {"over the conduction edge": ["HSE06", "HISS", "TASK", "r²SCAN"]}, "in_HSE06": {"both_charges_can_be_the_lowest": true, "mass_weighted_distortion_angstrom_root_u": 12.0, "that without the shift of the whole Ge against the rest": 10.0, "note": "The two charges differ in their bonds, so the distortion and any relaxation energy include that rebonding, which may have a barrier.", "from the edges of Ge, eV": {"over_valence": 0.97, "under_conduction": -0.3}, "from the edges of amorphous Al₂O₃, eV": {"over_valence": 3.22, "under_conduction": 2.21}, "eV in a cell of twice the area": 0.97}}, {"charges": "0/−1", "eV": {"HSE06": 0.26, "HISS": 0.51, "TASK": 0.34, "r²SCAN": 0.16}, "against Ge": {"in the gap": ["HSE06", "HISS", "TASK", "r²SCAN"]}, "in_HSE06": {"both_charges_can_be_the_lowest": false, "mass_weighted_distortion_angstrom_root_u": 11.2, "note": "The two charges differ in their bonds, so the distortion and any relaxation energy include that rebonding, which may have a barrier.", "from the edges of Ge, eV": {"over_valence": 0.26, "under_conduction": 0.41}, "from the edges of amorphous Al₂O₃, eV": {"over_valence": 2.51, "under_conduction": 2.92}, "eV in a cell of twice the area": 0.35}}], "U = E(q+1) + E(q−1) − 2E(q), in eV, by q": {"0": {"HSE06": -1.42, "HISS": -1.41, "TASK": -1.1, "r²SCAN": -1.08}}, "charge_states": [{"charge": "+1", "formation_energy_eV": {"HSE06": -0.44, "HISS": -0.68, "r²SCAN": -0.12}, "in_HSE06": {"net_spin_moment_mu_B": 0, "atoms": [{"atom": "H243", "bonds_angstrom": {"O173": 0.971}, "iao_charge": 0.38}], "new_bonds_angstrom": {"O173–H243": 0.97}, "largest_move_of_a_host_atom_angstrom": {"within 5 Å": 0.25, "beyond": 0.12}, "included_correction_for_periodic_images_eV": 0.08, "near_atoms_angstrom": {"Ge19": [-0.67, -0.69, 0.92], "Ge10": [0.95, 0.89, -0.36], "H243": [0.7, -0.83, -2.67], "Ge1": [-0.34, 2.51, -1.75], "O173": [-0.12, -1.32, -2.87], "Ge4": [2.71, -0.24, -1.71], "Ge11": [-2.19, -2.34, -0.25], "Ge25": [-2.06, 0.68, 2.47], "Ge28": [0.66, -2.13, 2.45], "Ge18": [2.25, 2.16, 1.22], "O111": [-0.77, 1.42, -3.05], "Al159": [-1.39, -0.15, -3.23], "H114": [2.21, -0.83, -3.03], "Ge15": [3.5, -2.04, -0.24], "Ge9": [-2.11, 3.59, -0.38], "Ge22": [-3.48, 2.1, 1.07], "O118": [-3.02, -0.54, -2.88]}}, "change of HSE06's formation energy in a cell of twice the area, eV": 0.03, "higher_forms_without_the_electronic_search": {"r²SCAN": [{"eV_higher": 1.11, "net_spin_moment_mu_B": 0, "new_bonds_angstrom": {"Ge10–H243": 1.76, "Ge19–H243": 1.74}, "broken_bonds_angstrom": {"Ge10–Ge19": 3.46}}, {"eV_higher": 1.35, "net_spin_moment_mu_B": 0, "new_bonds_angstrom": {"Ge11–H243": 1.69, "Ge19–H243": 1.71}, "broken_bonds_angstrom": {"Ge11–Ge19": 3.35}}, {"eV_higher": 1.43, "net_spin_moment_mu_B": 0, "new_bonds_angstrom": {"Ge19–H243": 1.65, "Ge28–H243": 1.7}, "broken_bonds_angstrom": {"Ge19–Ge28": 3.33}}]}}, {"charge": "0", "formation_energy_eV": {"HSE06": 1.24, "HISS": 1.25, "r²SCAN": 1.11}, "in_HSE06": {"net_spin_moment_mu_B": 1, "atoms": [{"atom": "H243", "bonds_angstrom": {"Ge19": 1.731, "Ge10": 1.757}, "bond_angles_degrees": [163.5], "iao_charge": -0.05}, {"atom": "Ge10", "bonds_angstrom": {"H243": 1.757, "Ge18": 2.395, "Ge1": 2.423, "Ge4": 2.43}, "bond_angles_degrees": [99.9, 104.5, 107.6, 112.4, 113.2, 117.4], "iao_charge": -0.03, "iao_charge_in_the_clean_stack": -0.06}, {"atom": "Ge19", "bonds_angstrom": {"H243": 1.731, "Ge28": 2.437, "Ge25": 2.453, "Ge11": 2.456}, "bond_angles_degrees": [105.8, 106.8, 109.3, 109.9, 110.0, 114.9], "iao_charge": 0.05, "iao_charge_in_the_clean_stack": 0.03}], "new_bonds_angstrom": {"Ge10–H243": 1.76, "Ge19–H243": 1.73}, "broken_bonds_angstrom": {"Ge10–Ge19": 3.45}, "largest_move_of_a_host_atom_angstrom": {"within 5 Å": 0.46, "beyond": 0.12}, "hirshfeld_spins": {"Ge10": 0.23, "Ge19": 0.21, "Ge1": 0.05}, "hyperfine_couplings_MHz": [{"atom": "Ge19", "isotope": "Ge-73", "isotropic": -125.2, "principal_values": [-150.3, -112.9, -112.6]}, {"atom": "Ge10", "isotope": "Ge-73", "isotropic": -97.0, "principal_values": [-125.9, -83.0, -82.0]}, {"atom": "H243", "isotope": "H-1", "isotropic": -71.4, "principal_values": [-89.1, -89.0, -36.0]}, {"atom": "Ge1", "isotope": "Ge-73", "isotropic": -29.1, "principal_values": [-32.1, -28.2, -27.0]}], "localised_orbitals": [{"eV": 0.24, "spin": "up", "filling": 1.0, "share_on_the_near_atoms": 0.63, "largest_shares": {"Ge10": 0.16, "Ge19": 0.14, "H243": 0.12, "Ge1": 0.04}}], "included_correction_for_periodic_images_eV": 0.0, "near_atoms_angstrom": {"H243": [0.0, 0.0, 0.0], "Ge19": [-0.91, -0.95, 1.12], "Ge10": [1.16, 1.1, -0.71], "O173": [-0.08, -1.29, -2.72], "Ge1": [-0.34, 2.58, -1.9], "Ge18": [2.23, 2.15, 1.16], "Ge11": [-2.29, -2.45, -0.25], "Ge25": [-2.17, 0.62, 2.52], "Ge4": [2.71, -0.22, -2.04], "Al159": [-1.26, -0.2, -3.16], "Ge28": [0.61, -2.26, 2.5], "O111": [-0.82, 1.49, -3.17], "Ge15": [3.37, -2.0, -0.39], "H114": [2.21, -0.76, -3.35], "O118": [-2.97, -0.5, -2.84], "Ge9": [-2.12, 3.54, -0.41], "Ge22": [-3.51, 2.05, 1.05]}}, "change of HSE06's formation energy in a cell of twice the area, eV": -0.05, "higher_forms_without_the_electronic_search": {"HSE06": [{"eV_higher": 0.15, "net_spin_moment_mu_B": 1, "new_bonds_angstrom": {"Ge10–H243": 1.56}, "broken_bonds_angstrom": {"Ge1–Ge10": 3.08}}], "r²SCAN": [{"eV_higher": 0.21, "net_spin_moment_mu_B": 1, "new_bonds_angstrom": {"Ge10–H243": 1.56}, "broken_bonds_angstrom": {"Ge1–Ge10": 3.07}}, {"eV_higher": 0.24, "net_spin_moment_mu_B": 1, "new_bonds_angstrom": {"Ge19–H243": 1.75, "Ge28–H243": 1.66}, "broken_bonds_angstrom": {"Ge19–Ge28": 3.4}}, {"eV_higher": 0.31, "net_spin_moment_mu_B": 1, "new_bonds_angstrom": {"Ge10–H243": 1.59}, "broken_bonds_angstrom": {"Ge1–Ge10": 3.04}}]}}, {"charge": "−1", "formation_energy_eV": {"HSE06": 1.5, "HISS": 1.76, "r²SCAN": 1.26}, "in_HSE06": {"net_spin_moment_mu_B": 0, "atoms": [{"atom": "H243", "bonds_angstrom": {"Ge10": 1.591}, "iao_charge": -0.09}, {"atom": "Ge1", "bonds_angstrom": {"O111": 1.806, "O108": 1.99, "Ge9": 2.649}, "bond_angles_degrees": [101.2, 104.5, 105.2], "iao_charge": 0.6, "iao_charge_in_the_clean_stack": 0.87}, {"atom": "Ge10", "bonds_angstrom": {"H243": 1.591, "Ge19": 2.472, "Ge18": 2.476, "Ge4": 2.487}, "bond_angles_degrees": [81.7, 100.6, 111.7, 116.6, 120.5, 126.3], "iao_charge": 0.09, "iao_charge_in_the_clean_stack": -0.06}], "new_bonds_angstrom": {"Ge10–H243": 1.59}, "broken_bonds_angstrom": {"Ge1–Ge10": 2.87}, "largest_move_of_a_host_atom_angstrom": {"within 5 Å": 0.53, "beyond": 0.27}, "included_correction_for_periodic_images_eV": 0.04, "near_atoms_angstrom": {"Ge10": [0.76, 0.38, -0.29], "H243": [-0.64, 0.87, -0.86], "Ge19": [-0.71, -1.02, 1.12], "O173": [-0.13, -1.29, -2.7], "Ge18": [2.04, 2.01, 1.07], "Ge4": [2.54, -0.43, -1.83], "Ge1": [0.05, 2.58, -1.98], "Ge25": [-2.1, 0.56, 2.45], "Ge11": [-2.23, -2.45, -0.24], "Al159": [-1.24, -0.1, -3.12], "Ge28": [0.65, -2.37, 2.59], "O111": [-0.68, 1.55, -3.27], "Ge9": [-2.01, 3.37, -0.51], "H114": [2.18, -0.93, -3.2], "Ge15": [3.45, -2.13, -0.28], "O118": [-2.96, -0.42, -2.82], "Ge22": [-3.46, 2.05, 1.03], "O108": [0.59, 4.19, -3.03]}}, "change of HSE06's formation energy in a cell of twice the area, eV": 0.04, "higher_forms_without_the_electronic_search": {"r²SCAN": [{"eV_higher": 0.11, "net_spin_moment_mu_B": 0, "new_bonds_angstrom": {"Ge10–H243": 1.6}, "broken_bonds_angstrom": {"Ge1–Ge10": 2.96}}, {"eV_higher": 0.15, "net_spin_moment_mu_B": 0, "new_bonds_angstrom": {"Ge19–H243": 1.58}, "broken_bonds_angstrom": {"Ge19–Ge25": 3.03}}, {"eV_higher": 0.25, "net_spin_moment_mu_B": 0, "new_bonds_angstrom": {"Ge15–H243": 1.53}, "broken_bonds_angstrom": {"Ge4–Ge15": 4.46}}, {"eV_higher": 0.43, "net_spin_moment_mu_B": 0, "new_bonds_angstrom": {"Ge11–H243": 1.66}}]}}], "agreement_of_the_functionals": {"formation_energies_of_one_sign": "3 of 3"}, "run_times": ["r²SCAN relaxation in our DFT code, 22 runs (242 to 243 atoms): 102 to 954 s each on 16 vCPUs (AMD EPYC, Intel Xeon, Intel Xeon 6975P-C, Intel Xeon Platinum 8488C).", "search of the defect's forms with the learned potential PET-MAD, 2 runs (243 atoms): 434 to 544 s each on 16 vCPUs (AMD EPYC).", "r²SCAN single point with a search for lower states in our DFT code, 5 runs (242 to 243 atoms): 150 to 524 s each on 16 vCPUs (AMD EPYC, Intel Xeon).", "r²SCAN rough single points on the proposed forms in our DFT code, 6 runs (243 atoms): 125 to 355 s each on 16 vCPUs (AMD EPYC, Intel Xeon, Intel Xeon 6975P-C).", "relaxations with a learned potential, and not DFT, 6 runs (243 atoms): 3 to 16 s each on one shared H100.", "HSE06 relaxation in our DFT code (242 atoms): 231 s on 32 vCPUs (AMD EPYC).", "HSE06 single point with a search for lower states in our DFT code, 5 runs (242 to 243 atoms): 45 to 56 s each on one H100.", "HSE06 relaxation in our DFT code, 8 runs (243 to 485 atoms): 21 to 87 s each on one H100.", "HISS single point with a search for lower states in our DFT code, 3 runs (243 atoms): 60 to 64 s each on one H100.", "HISS single point with a search for lower states in our DFT code (242 atoms): 83 s on one H200.", "TASK single point with a search for lower states in our DFT code, 3 runs (243 atoms): 13 to 16 s each on one H100.", "TASK single point with a search for lower states in our DFT code (242 atoms): 160 s on 16 vCPUs (AMD EPYC).", "r²SCAN relaxation in our DFT code (242 atoms): 13 s on one H100."]}